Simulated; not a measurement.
{"formula": "SrMgInAl2", "space_group": "Imm2", "property": "orbital make-up of the electronic states", "method": {"name": "r²SCAN, with Löwdin's projections of the states", "program": "our DFT code", "known_error": "In our tests on 61 crystals, our DFT code and VASP agreed within 0.05 eV on a centre and 1 point on a share nine times in ten, but another choice of orbitals often changes a share by 10 to 60% of itself, and typically moves a centre by 0.1 eV, or by 0.3 for an early metal's d and 0.7 for a metal's p."}, "notes": ["Our DFT code projects the states on free atoms' orbitals, made orthogonal by Löwdin's method, and our own script averages over energy, so counts and shares are approximate.", "A shell's centre is the mean energy of the middle 80% of its filled states, over all its element's atoms, and its marks are the means around their 10% and 90% points. Its count includes its share of the bonds, so a formally empty shell has one too.", "Energies are from the Fermi level, and states are counted down to −17 eV. A shell may have gaps between its marks, so its centre is a mean and needn't be a level. Weight in a distant band can pull a mark far out, and the centre too.", "Densities of states are of both spins, and are converged to about 5%, except beside narrow peaks and in dips. Those at the Fermi level are averaged over about 0.1 eV, so beside a steep edge they take in its tail.", "The rest of the states lies in shells that aren't named, such as most elements' outer s, or in no orbital, as between the atoms. Most metals' empty p shells aren't projected on, so their neighbours' counts and shares take in part of that weight.", "The empty d shell of Sr is projected on for the shares, and not for the counts.", "The d shell of Sr is wide enough to take in part of the neighbours' states, so its weight at the Fermi level can be too high.", "These states are calculated without spin–orbit coupling, which would split In 5p."], "structure": {"cell": {"a": 4.485, "b": 4.582, "c": 12.093}, "sites": [["Sr", "2a", 0, 0, 0], ["Mg", "2b", 0, 0.5, 0.258], ["In", "2a", 0, 0, 0.6128], ["Al", "2a", 0, 0, 0.388], ["Al", "2b", 0, 0.5, 0.7582]], "relaxed_in": "r²SCAN", "starting_structure": "a calculated one from the Alexandria database"}, "values": {"filled_shells": {"In 5s": {"electrons_per_atom": 1.3, "centre_eV": -6.09, "lower_mark_eV": -8.0, "upper_mark_eV": -2.5}, "In 5p": {"electrons_per_atom": 2.9, "centre_eV": -2.29, "lower_mark_eV": -5.6, "upper_mark_eV": -0.6}, "Al 3p": {"electrons_per_atom": 2.7, "centre_eV": -2.59, "lower_mark_eV": -6.2, "upper_mark_eV": -0.8}}, "states_at_the_fermi_level_per_eV_per_atom": 0.25, "mean_states_per_eV_per_atom_in_ranges_from_the_fermi_level": {"−1.5 to 0 eV": 0.44, "−0.3 to 0 eV": 0.24, "0 to 0.3 eV": 0.25, "0 to 1.5 eV": 0.36}, "shares_at_the_fermi_level_percent": {"Al 3p": 33, "Sr 4d": 26, "In 5p": 25, "In 5s": 2, "the rest": 14}, "states_at_the_fermi_level_per_eV_per_atom_of_its_element": {"Sr 4d": 0.33, "In 5s": 0.02, "In 5p": 0.31, "Al 3p": 0.21}}, "ground_state": {"method": "r²SCAN", "program": "our DFT code", "energy_above_hull_meV_per_atom": 17, "magnetic_order": "none"}, "notes_on_the_results": {"notes": ["Within 1.5 eV of the Fermi level the density of states, per eV and atom and averaged over about 0.1 eV, is highest (0.73) at −1.35 eV. Within 1.5 eV of the Fermi level it is lowest (0.22) at +0.30 eV."]}, "run_times": {"this_property": ["Our DFT code, r²SCAN single point with density of states, 2 runs (5 atoms, 9×9×9 k-mesh, 16×16×16 k-mesh for the density of states): 30 to 51 s each on 16 vCPUs (Intel Xeon).", "Of these, the runs added for the analysis of the shells (methods run: r²SCAN) used 14 vCPU-minutes.", "Of these, the runs added for the analysis of the Fermi level (methods run: r²SCAN) used 8.0 vCPU-minutes.", "A calculation may also rest on runs that weren't added for it."]}}